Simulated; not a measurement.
{"formula": "CaLuCuSe3", "space_group": "Cmcm", "property": "orbital make-up of the electronic states", "method": {"name": "r²SCAN, with Löwdin's projections of the states", "program": "our DFT code", "known_error": "In our tests on 61 crystals, our DFT code and VASP agreed within 0.05 eV on a centre and 1 point on a share nine times in ten, but another choice of orbitals often changes a share by 10 to 60% of itself, and typically moves a centre by 0.1 eV, or by 0.3 for an early metal's d and 0.7 for a metal's p."}, "notes": ["Our DFT code projects the states on free atoms' orbitals, made orthogonal by Löwdin's method, and our own script averages over energy, so counts and shares are approximate.", "A shell's centre is the mean energy of the middle 80% of its filled states, over all its element's atoms, and its marks are the means around their 10% and 90% points. Its count includes its share of the bonds, so a formally empty shell has one too.", "Energies are from the valence-band top, and states are counted down to −12 eV, or −17 for Lu 5d and Se 4p. A shell may have gaps between its marks, so its centre is a mean and needn't be a level. Weight in a distant band can pull a mark far out, and the centre too.", "The shares of the highest filled and the lowest empty state are means over any states that are degenerate with them. Those within 0.3 eV can differ, since a flatter band nearby can outweigh that state.", "The rest of the states lies in shells that aren't named, such as most elements' outer s, or in no orbital, as between the atoms. Most metals' empty p shells aren't projected on, so their neighbours' counts and shares take in part of that weight.", "The empty d shell of Ca is projected on for the shares, and not for the counts.", "The d shells of Ca and Lu are wide enough to take in part of the neighbours' states, so their weight in the filled states can be too high.", "r²SCAN puts Lu's filled 4f levels too high, so their centre is too shallow.", "These states are calculated without spin–orbit coupling, which would split Lu 4f and Se 4p.", "The remaining notes are on the crystal's structure and ground state.", "r²SCAN puts Cu's and Ag's filled d levels too high, so such a compound's gap is typically 0.6 to 1.1 eV too narrow, and can close."], "values": {"filled_shells": {"Lu 5d": {"electrons_per_atom": 2.0, "centre_eV": null, "lower_mark_eV": null, "upper_mark_eV": -1.2}, "Lu 4f": {"electrons_per_atom": 14.0, "centre_eV": -5.01, "lower_mark_eV": -5.1, "upper_mark_eV": -4.9}, "Cu 3d": {"electrons_per_atom": 9.8, "centre_eV": -2.09, "lower_mark_eV": -3.5, "upper_mark_eV": -0.8}, "Se 4p": {"electrons_per_atom": 4.9, "centre_eV": -3.05, "lower_mark_eV": -4.8, "upper_mark_eV": -1.0}}, "shares_within_0.3_eV_of_the_valence_band_top_percent": {"Se 4p": 60, "Cu 3d": 33, "Lu 5d": 2, "Ca 3d": 2, "the rest": 2}, "shares_within_0.3_eV_of_the_conduction_band_bottom_percent": {"Lu 5d": 55, "Ca 3d": 26, "Se 4p": 7, "Cu 3d": 4, "the rest": 8}, "shares_of_the_highest_filled_state_percent": {"Se 4p": 68, "Cu 3d": 27, "Ca 3d": 2, "the rest": 2}, "shares_of_the_lowest_empty_state_percent": {"Lu 5d": 55, "Ca 3d": 25, "Cu 3d": 6, "Se 4p": 5, "the rest": 8}}, "structure": {"cell": {"a": 3.954, "b": 13.141, "c": 10.42}, "sites": [["Ca", "4c", 0, 0.2431, 0.25], ["Lu", "4a", 0, 0, 0], ["Cu", "4c", 0, 0.525, 0.25], ["Se", "4c", 0, 0.9131, 0.25], ["Se", "8f", 0, 0.3595, 0.5686]], "relaxed_in": "r²SCAN", "starting_structure": "a calculated one, made by putting other elements into a structure from the Materials Project or the Crystallography Open Database and relaxing it with the learned potential PET-OMat"}, "ground_state": {"method": "r²SCAN", "program": "our DFT code", "energy_above_hull_meV_per_atom": 3, "magnetic_order": "none"}, "notes_on_the_results": {"notes": ["Part of Lu 5d lies far down, among the s bands, which pull its lower mark down to −13.0 eV, and can pull its centre too, which comes out at −4.19 eV, so neither is given as a value."]}, "run_times": {"this_property": ["Our DFT code, r²SCAN single point with density of states, 2 runs (12 atoms, 147 k-points, 1,350-point k-mesh for the density of states): 42 to 55 s each on 16 vCPUs (Intel Xeon).", "Of these, the runs added for the analysis of the shells (methods run: r²SCAN) used 11 vCPU-minutes.", "Of these, the runs added for the analysis of the band edges (methods run: r²SCAN) used 15 vCPU-minutes.", "A calculation may also rest on runs that weren't added for it."]}}